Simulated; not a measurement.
{"series": "Core levels after a step on hydroxylated α-Al₂O₃(0001), with 15.3 bridging OH per nm²: MoF₆ loses one F after another, the first as it arrives from the gas", "what_changes": "the number of ligands already lost", "about": "These values are gathered from the members' own records, and the series may have further members that aren't given here. A pair of members is compared in the methods that have both. The methods disagree on it if two put it in opposite orders, each by more than any stated margin, and it's otherwise too close to tell if one is within that margin. Signs are counted likewise. A percentage is null where the mean size is within the margin. Agreement between methods doesn't show that they're right.", "quantities": [{"quantity": "F 1s binding energy from the clean face's vacuum level, in eV", "methods_and_checks": ["Plane-wave PAW DFT in VASP 6.6.1, as the difference of total energies with and without a core hole, corrected on a surface for the hole's periodic images. Each functional takes the same structure, which r²SCAN+rVV10 in our DFT code relaxed, mostly from a learned potential's proposal. Each element's binding energies are tied to one measured line, so the functionals' agreement on their size shows little, and it's their changes between members that test them. The runs have a frozen core, and on our test molecules r²SCAN's 2p shifts of Al, Si, P and S were on average 6 to 7% larger than all-electron PySCF's, by up to 0.6 eV, and some metals' were off by as large a share or more. A small shift whose initial- and final-state parts nearly cancel can be off by a larger one. A member with unlike atoms of an element gives the sort that its note names. Unless the quantity names an element, that atom can be of another element from one member to the next, as the one that binds comes first. Outside metals each face has its own zero, its vacuum level, so a change of binding energy between faces includes that of their potentials, and spectra wouldn't show it as it stands. Members can differ in their site and coverage, and their own records have the known errors."], "members": [{"member": "0", "note": "1s of F in F5Mo, bonded to Mo; the mean of 1 at 688.70 and 4 at 689.87 in r²SCAN; its own record has a doubt; its sort is unchecked against measurements. At least one line's energy was slow to settle, probably as electrons drifted into a level that the hole pulls down, so every functional's value may include some or all of that transfer. At least one line's values, but for PBEsol's, are from a second start, which stops sooner, with less transfer of electrons, and where a transfer is real the first may be the better.", "r²SCAN": 689.64, "HSE06": 689.68, "PBEsol": 689.58}, {"member": "1", "note": "1s of F in F4Mo, bonded to Mo; its own record has a doubt; its sort is unchecked against measurements", "r²SCAN": 688.23, "HSE06": 688.24, "PBEsol": 688.23}, {"member": "2", "note": "1s of F in F3Mo, bonded to Mo; its sort is unchecked against measurements", "r²SCAN": 688.21, "HSE06": 688.2, "PBEsol": 688.21}], "agreement": {"margin": 0.1, "all methods": {"on_each_member's_sign": {"agree": 3, "disagree": 0}, "on_each_pair's_order": {"agree": 2, "disagree": 0, "too_close_to_tell": 1}}, "HSE06 against r²SCAN": {"on_each_member's_sign": {"agree": 3, "disagree": 0}, "on_each_pair's_order": {"agree": 2, "disagree": 0, "too_close_to_tell": 1}, "mean_difference": 0.0133, "mean_absolute_difference_as_percent_of_the_mean_size": 0.0, "mean_absolute_difference_in_changes_between_members_as_percent_of_their_mean_size": 3.5}, "PBEsol against r²SCAN": {"on_each_member's_sign": {"agree": 3, "disagree": 0}, "on_each_pair's_order": {"agree": 2, "disagree": 0, "too_close_to_tell": 1}, "mean_difference": -0.02, "mean_absolute_difference_as_percent_of_the_mean_size": 0.0, "mean_absolute_difference_in_changes_between_members_as_percent_of_their_mean_size": 4.2}}}, {"quantity": "shift from the substrate's own line, of a surface atom that the species has changed, in eV", "methods_and_checks": ["Plane-wave PAW DFT in VASP 6.6.1, as the difference of total energies with and without a core hole, corrected on a surface for the hole's periodic images. Each functional takes the same structure, which r²SCAN+rVV10 in our DFT code relaxed, mostly from a learned potential's proposal. Each element's binding energies are tied to one measured line, so the functionals' agreement on their size shows little, and it's their changes between members that test them. The runs have a frozen core, and on our test molecules r²SCAN's 2p shifts of Al, Si, P and S were on average 6 to 7% larger than all-electron PySCF's, by up to 0.6 eV, and some metals' were off by as large a share or more. A small shift whose initial- and final-state parts nearly cancel can be off by a larger one. A member with unlike atoms of an element gives the sort that its note names. Unless the quantity names an element, that atom can be of another element from one member to the next, as the one that binds comes first. Outside metals each face has its own zero, its vacuum level, so a change of binding energy between faces includes that of their potentials, and spectra wouldn't show it as it stands. Members can differ in their site and coverage, and their own records have the known errors."], "members": [{"member": "0", "note": "1s of surface O bonded to Al, and to Mo of the species; its own record has a doubt; its sort is unchecked against measurements. Its energy was slow to settle, probably as electrons drifted into a level that the hole pulls down, so every functional's value may include some or all of that transfer. Its values, but for PBEsol's, are from a second start, which stops sooner, with less transfer of electrons, and where a transfer is real the first may be the better.", "HSE06": 1.99, "PBEsol": 1.63}, {"member": "1", "note": "1s of surface O bonded to 2 Al, and to Mo of the species; its own record has a doubt; its sort is unchecked against measurements", "r²SCAN": 0.46, "HSE06": 0.58, "PBEsol": 0.42}, {"member": "2", "note": "1s of surface O bonded to 2 Al, and to Mo of the species; its sort is unchecked against measurements", "r²SCAN": 0.71, "HSE06": 0.83, "PBEsol": 0.65}]}]}